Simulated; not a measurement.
{"formula": "AgMnBr6", "space_group": "C2/m", "property": "band gap", "method": {"name": "HSE06, without phonons or spin–orbit coupling", "program": "dft", "known_error": "We have no test on such magnets, and in our tests on 44 magnetic insulators of 3d metals HSE06 missed the measured gap by 0.7 eV on average."}, "notes": ["The least direct gap is taken within one spin.", "HSE06 can hold up moments and open a false gap in a compound that is really a metal, as many with one d electron or a mixed valence are.", "Coordinates of k are in the reciprocal axes of the conventional cell.", "The remaining notes are on the crystal's structure and ground state.", "r²SCAN+U+rVV10 can choose the wrong magnetic order, or give one to a crystal that really has none."], "caution": "The crystal's structure or ground state is in some doubt; see the notes after the results.", "structure": {"cell": {"a": 6.712, "b": 10.758, "c": 6.665, "beta": 106.37}, "sites": [["Ag", "2a", 0, 0, 0], ["Mn", "2c", 0, 0, 0.5], ["Br", "4i", 0.3421, 0, 0.7538], ["Br", "8j", 0.1307, 0.1649, 0.2727]], "relaxed_in": "r²SCAN+U+rVV10 (U = 1.7 eV on Mn)", "starting_structure": "a calculated one from the Alexandria database"}, "values": {"band_gap_eV": 0.06, "gap_type": "indirect", "valence_top_at": "zone-boundary point k = (0, 1, 0)", "conduction_bottom_at": "zone-boundary point k = (0, 1, 0.5)", "least_direct_gap_eV": 0.39, "least_direct_gap_at": "zone-boundary point k = (0, 1, 0.5)", "sizes_of_the_largest_moments_within_atomic_spheres_μB": {"Mn": 3.95}}, "ground_state": {"method": "r²SCAN+U+rVV10", "program": "dft", "energy_above_hull_meV_per_atom": 127, "band_gap_eV": 0.0, "magnetic_order": "ferromagnetic", "kind_of_order_is_decided_in_this_method": false}, "notes_on_the_results": {"notes": ["Both edges belong to the majority spin.", "The remaining notes are on the crystal's structure and ground state.", "The magnetic order is undecided, since the lowest states are too close to rank with confidence.", "The crystal comes out as a metal with its U, which suits insulators: a U favours moments, and an order of charges or orbitals that would open a gap can be missed."]}, "run_times": {"this_property": ["HSE06 single point with band energies, 3 runs (8 atoms, 64 k-points, spin-polarised): from 23 s to 34 s (both of those: bands at 3 k-points) on 16 vCPUs, summing to 88 s.", "PBEsol+U single point, 2 runs (8 atoms, 18 k-points, spin-polarised): 7 s each on 4 vCPUs (Intel Xeon).", "PBEsol+U search for the lowest filling of the orbitals (8 atoms, 18 k-points, spin-polarised, light settings): 6 s on 4 vCPUs (Intel Xeon).", "Together these used 25 vCPU-minutes."]}}